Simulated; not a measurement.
{"formula": "Ca5Ge5Si2", "space_group": "C2/m", "property": "orbital make-up of the electronic states", "method": {"name": "r²SCAN, with Löwdin's projections of the states", "program": "our DFT code", "known_error": "In our tests on 61 crystals, our DFT code and VASP agreed within 0.05 eV on a centre and 1 point on a share nine times in ten, but another choice of orbitals often changes a share by 10 to 60% of itself, and typically moves a centre by 0.1 eV, or by 0.3 for an early metal's d and 0.7 for a metal's p."}, "notes": ["Our DFT code projects the states on free atoms' orbitals, made orthogonal by Löwdin's method, and our own script averages over energy, so counts and shares are approximate.", "A shell's centre is the mean energy of the middle 80% of its filled states, over all its element's atoms, and its marks are the means around their 10% and 90% points. Its count includes its share of the bonds, so a formally empty shell has one too.", "Energies are from the Fermi level, and states are counted down to −17 eV. A shell may have gaps between its marks, so its centre is a mean and needn't be a level. Weight in a distant band can pull a mark far out, and the centre too.", "Densities of states are of both spins, and are converged to about 5%, except beside narrow peaks and in dips. Those at the Fermi level are averaged over about 0.1 eV, so beside a steep edge they take in its tail.", "The rest of the states lies in shells that aren't named, such as most elements' outer s, or in no orbital, as between the atoms. Most metals' empty p shells aren't projected on, so their neighbours' counts and shares take in part of that weight.", "The empty d shell of Ca is projected on for the shares, and not for the counts.", "The d shell of Ca is wide enough to take in part of the neighbours' states, so its weight at the Fermi level can be too high."], "values": {"filled_shells": {"Ge 4s": {"electrons_per_atom": 1.6, "centre_eV": -8.2, "lower_mark_eV": -10.6, "upper_mark_eV": -3.3}, "Ge 4p": {"electrons_per_atom": 3.4, "centre_eV": -2.33, "lower_mark_eV": -5.9, "upper_mark_eV": -0.6}, "Si 3p": {"electrons_per_atom": 3.2, "centre_eV": -3.42, "lower_mark_eV": -8.5, "upper_mark_eV": -0.9}}, "states_at_the_fermi_level_per_eV_per_atom": 0.39, "mean_states_per_eV_per_atom_in_ranges_from_the_fermi_level": {"−1.5 to 0 eV": 0.49, "−0.3 to 0 eV": 0.35, "0 to 0.3 eV": 0.36, "0 to 1.5 eV": 0.38}, "shares_at_the_fermi_level_percent": {"Ge 4p": 40, "Ca 3d": 32, "Si 3p": 15, "Ge 4s": 4, "the rest": 8}, "states_at_the_fermi_level_per_eV_per_atom_of_its_element": {"Ca 3d": 0.3, "Ge 4s": 0.04, "Ge 4p": 0.38, "Si 3p": 0.37}}, "structure": {"cell": {"a": 14.821, "b": 4.278, "c": 11.541, "beta": 130.28}, "sites": [["Ca", "2a", 0, 0, 0], ["Ca", "4i", 0.1099, 0, 0.4272], ["Ca", "4i", 0.2027, 0, 0.8325], ["Ge", "2d", 0, 0.5, 0.5], ["Ge", "4i", 0.2506, 0, 0.3132], ["Ge", "4i", 0.446, 0, 0.1769], ["Si", "4i", 0.3633, 0, 0.747]], "relaxed_in": "r²SCAN", "starting_structure": "a calculated one from the Alexandria database"}, "ground_state": {"method": "r²SCAN", "program": "our DFT code", "energy_above_hull_meV_per_atom": 113, "magnetic_order": "none"}, "notes_on_the_results": {"notes": ["Within 1.5 eV of the Fermi level the density of states, per eV and atom and averaged over about 0.1 eV, is highest (0.73) at −1.05 eV. It stays above half of that from −2.48 to −0.43 eV, which reaches beyond those 1.5 eV. Within 1.5 eV of the Fermi level it is lowest (0.27) at +0.35 eV."]}, "run_times": {"this_property": ["Our DFT code, r²SCAN single point with density of states, 2 runs (12 atoms, 9×9×9 k-mesh, 16×16×16 k-mesh for the density of states): 88 s to 5.5 min each on 16 vCPUs.", "Of these, the runs added for the analysis of the shells (methods run: r²SCAN) used 23 vCPU-minutes.", "Of these, the runs added for the analysis of the Fermi level (methods run: r²SCAN) used 88 vCPU-minutes.", "A calculation may also rest on runs that weren't added for it."]}}